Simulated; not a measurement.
{"formula": "K8PaO6", "space_group": "R-3", "property": "plasma frequency and Fermi velocity", "method": {"name": "r²SCAN+rVV10", "program": "The DFT code and BoltzTraP2 26.3.1", "known_error": "In our tests on 28 metals, its plasma frequencies missed the measured ones by 13% in the median and were mostly too high, most of all in the magnets Fe and FeSn, at 1.7 and 2.6 times the measured."}, "notes": ["BoltzTraP2 interpolated the bands from 232 irreducible k-points. The sums over the Fermi surface are at 300 K, without spin–orbit coupling. The plasma frequency is Drude's, unscreened. All electrons are taken to have one mean free path λ, which isn't calculated. Correlations that make electrons heavier are left out.", "In reality an actinide's 5f bands are much changed by spin–orbit coupling and by correlation, which are left out, so these figures are only a rough guide wherever those bands reach the Fermi level.", "The remaining notes are on the crystal's structure and ground state.", "Few compounds of Pa have been made, so a missing competing phase is likelier than usual."], "caution": "Some of these results are doubtful; see the notes after them.", "structure": {"cell": {"a": 6.586, "c": 31.526}, "sites": [["K", "6c", 0, 0, 0.3333], ["K", "18f", 0, 0.3624, 0.0839], ["Pa", "3a", 0, 0, 0], ["O", "18f", 0, 0.2727, 0.9582]], "relaxed_in": "r²SCAN+rVV10", "starting_structure": "a calculated one from the Alexandria database"}, "values": {"plasma_frequency_eV": 1.46, "rms_fermi_velocity_1e5_m_per_s": 4.33, "resistivity_times_mean_free_path_1e-16_ohm_m2": 99.5, "lowest_plasma_frequency_eV": 0.07, "highest_plasma_frequency_eV": 1.79, "resistivity_times_mean_free_path_along_best_axis_1e-16_ohm_m2": 66.4, "resistivity_times_mean_free_path_along_worst_axis_1e-16_ohm_m2": null}, "ground_state": {"method": "r²SCAN+rVV10", "program": "dft", "energy_above_hull_meV_per_atom": 0, "magnetic_order": "none"}, "notes_on_the_results": {"notes": ["The plasma frequency is 1.79 eV in the ab plane and 0.07 along c, with a root mean square of 1.46. On their own k-mesh, these sums have 0.11 states per eV and atom at the Fermi level.", "The resistivity times λ is 66.4 × 10⁻¹⁶ Ω m² in the ab plane and 48000 along c, with a harmonic mean of 99.5. A product of over 999 isn't given as a value, since it is only rough, and the k-mesh's noise can make it far too low.", "A plasma frequency under 0.2 eV may be mostly the k-mesh's noise.", "The remaining notes are on the crystal's structure and ground state.", "r²SCAN puts the filled 5f levels of protactinium too high and the empty ones too low, which can close a gap. Such salts are usually insulators, so the real crystal may well have a gap."]}, "run_times": {"this_property": ["r²SCAN+rVV10 single point with band energies, 5 runs (15 atoms, 108 k-points): from 9 s (bands at 35 k-points) to 26 s (bands at 232 k-points) on 16 vCPUs, summing to 80 s.", "BoltzTraP2, band interpolation and Boltzmann transport, 3 runs (15 atoms, 1 band): from 2 s (35 irreducible k-points) to 2 s (232 irreducible k-points) on 4 vCPUs (Intel Xeon), summing to 6 s.", "Together these used 22 vCPU-minutes."]}}